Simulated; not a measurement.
{"formula": "CaYZn2", "space_group": "Fm-3m", "property": "Bader charges", "method": {"name": "r²SCAN, with Bader's analysis of the density", "program": "our DFT code", "known_error": "In our tests on over 100 crystals, our DFT code's and VASP's mean charges of an element differed by 0.01 e in the median, and by about 0.3 e at most, in perchlorates, where our DFT code's match a calculation with all the electrons."}, "notes": ["A Bader charge is not an oxidation state: in a salt it's usually smaller, and in an alloy it also counts how the atoms share the space.", "Our own script averages the atoms' charges, and gives any maximum of the density on a bond between two like atoms of a non-metal or metalloid to those atoms.", "Electrons between the atoms, as in an electride, count as an atom's unless the density has a maximum there."], "values": {"mean_charges_e": {"Ca": 1.3, "Y": 1.44, "Zn": -1.37}, "mean_basin_volumes_Å3": {"Ca": 14.3, "Y": 18.9, "Zn": 29.7}}, "structure": {"cell": {"a": 7.181}, "sites": [["Ca", "4a", 0, 0, 0], ["Y", "4b", 0.5, 0.5, 0.5], ["Zn", "8c", 0.25, 0.25, 0.25]], "relaxed_in": "r²SCAN", "starting_structure": "a calculated one from the Materials Project"}, "ground_state": {"method": "r²SCAN", "program": "our DFT code", "energy_above_hull_meV_per_atom": 29, "magnetic_order": "none"}, "run_times": {"this_property": ["Our DFT code, r²SCAN single point with Bader charges (4 atoms, 13×13×13 k-mesh): 7 s on 4 vCPUs (AMD EPYC)."]}}